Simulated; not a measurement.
{"material": "amorphous Ge₂₂Se₇₈", "family": "infrared chalcogenide glasses", "design": {"base": "Se", "second": "Ge", "second_percent": 22, "third": null, "third_percent": 0, "fourth": null, "fourth_percent": 0}, "nominal_atomic_percent": {"Ge": 22.0, "Se": 78.0}, "method": "One cell of this glass, which learned potentials quenched from the melt and DFT then relaxed. One cell's values scatter about the glass's. The melts were cooled under a load, which was chosen to bring six trial glasses near their measured densities. So fast a quench leaves more disorder than a real glass has, and the composition may really crystallise or unmix. VASP then calculated the cells in r²SCAN+rVV10 at one k-point, without spin. A cell counts as relaxed if no force is over 0.15 eV/Å. A learned potential proposes how the ions follow a strain or a field, and directions in which it slides are pinned. That can leave one cell's modulus a fifth too high. The moduli are Voigt's averages, an upper bound. Neighbours are counted within 0.4 Å of the sum of their covalent radii but not across four-membered rings, and their means are over the atoms. The mean bond length averages each kind of bond's median. The formation energy is from the elements' crystals and molecules, whose runs had their own cutoff and k-meshes, with no correction. The electrons' responses are plain r²SCAN's. The spectrum is of independent electrons on a finer mesh, with the empty bands raised by HSE06's shift. Tauc's line is fitted where α is 100,000 to 400,000 per cm. The index is at 1550 nm, from that spectrum alone. The index leaves out the defects' absorption, below the Tauc gap or under 0.25 eV in r²SCAN. A nearly gapless cell's index can be a fifth from the others'.", "check_against_measurements": {"summary": "Against measurements on chalcogenide films and glasses, this method's mean error, and its root-mean-square error in a change, were: density 3% low and 4% (32 cases, and 1 with no value); Young's modulus 14% low and 20% (32 cases); index 7% high and 11% (18 cases); dielectric constant κ 4% high and 24% (8 cases, and 2 with no value); Tauc gap 22% low and 29% (27 cases). Over amorphous materials of all sorts, they were 1% high and 2% for 50 bond lengths, and 1% high and 13% for 53 coordination numbers. Between like materials the Tauc gap did no better than predicting no change. There were too few cases to judge dielectric constant κ. No formation energy or thermal conductivity was compared.", "properties": {"density": {"bar": "met", "least_change_taken_as_resolved": "10%"}, "Young's modulus": {"bar": "missed, with an error in a change of 20%, against a bar of 13% and 44% for predicting no change", "least_change_taken_as_resolved": "22%"}, "refractive index": {"bar": "missed, with an error in a change of 11%, against a bar of 3.5% and 22% for predicting no change", "least_change_taken_as_resolved": "13%"}, "mean bond length": {"bar": "missed, with an error in a change of 2.7% among films, against a bar of 2% and 22% for predicting no change", "least_change_taken_as_resolved": "4%"}, "mean coordination number": {"bar": "missed, with an error in a change of 13% (15% among films), against a bar of 10% and 69% for predicting no change", "least_change_taken_as_resolved": "17%"}}, "failed": {"Tauc gap, between like materials": "an error in a change of 29%, against a bar of 9% and 24% for predicting no change"}}, "atoms_in_the_cell": {"Ge": 22, "Se": 78}, "density_g_per_cm3": 4.145, "youngs_modulus_gpa": 12.101, "mean_coordination": 2.44, "mean_bond_length_angstrom": 2.376, "formation_energy_ev_per_atom": -0.117, "static_dielectric_constant": 7.599, "refractive_index": 2.443, "tauc_gap_ev": 1.858, "bulk_modulus_gpa": 9.286, "shear_modulus_gpa": 4.717, "electronic_dielectric_constant": 5.965, "hse06_gap_between_levels_at_gamma_ev": 2.081, "failures": [], "structure_from_the_learned_potential": {"cubic_cell_side_angstrom": 14.64, "positions_angstrom": {"Ge": [[10.624, 6.197, 4.204], [12.792, 13.315, 5.236], [4.206, 6.67, 13.686], [11.691, 2.598, 11.284], [10.721, 3.837, 1.462], [8.837, 1.416, 9.648], [10.255, 10.303, 13.226], [0.077, 0.613, 11.774], [11.038, 11.156, 6.589], [6.711, 13.828, 3.472], [7.251, 6.041, 5.193], [8.394, 6.571, 1.408], [0.827, 11.343, 11.679], [12.377, 0.957, 2.348], [2.469, 1.661, 9.597], [7.402, 12.333, 12.881], [0.122, 8.639, 9.152], [3.0, 2.263, 6.294], [2.675, 10.295, 3.849], [8.688, 12.504, 0.906], [6.816, 13.774, 9.673], [6.198, 2.56, 4.525]], "Se": [[1.906, 9.711, 10.339], [13.008, 13.521, 1.335], [6.778, 5.371, 9.413], [1.874, 6.519, 14.178], [1.993, 0.873, 13.204], [6.719, 0.448, 5.474], [6.639, 5.916, 2.912], [10.477, 1.532, 1.066], [0.674, 2.32, 5.83], [5.211, 4.495, 13.848], [12.164, 13.025, 7.519], [0.311, 10.418, 3.409], [7.555, 10.7, 7.909], [6.511, 1.461, 9.235], [0.45, 6.306, 9.636], [3.818, 0.063, 6.66], [7.404, 3.834, 6.1], [6.748, 6.458, 11.466], [12.718, 5.127, 6.808], [3.941, 3.291, 4.404], [1.733, 4.166, 13.92], [11.929, 11.773, 12.381], [12.934, 4.392, 0.857], [12.568, 4.647, 12.126], [9.08, 4.752, 0.045], [7.396, 8.06, 14.443], [10.033, 2.507, 7.939], [0.308, 2.379, 10.223], [5.633, 13.241, 11.674], [9.277, 6.957, 5.991], [1.258, 7.016, 3.673], [12.629, 9.662, 9.698], [5.592, 0.464, 1.81], [10.702, 7.967, 13.37], [0.471, 8.766, 6.822], [3.554, 3.641, 0.653], [1.375, 11.774, 0.609], [10.191, 3.917, 3.769], [12.631, 0.977, 12.812], [0.018, 13.227, 10.453], [11.751, 0.708, 4.642], [9.092, 13.835, 13.611], [0.279, 5.272, 7.514], [8.359, 10.463, 11.802], [4.581, 7.423, 11.478], [11.954, 6.208, 10.506], [2.571, 11.812, 13.238], [0.972, 11.057, 6.892], [9.001, 13.477, 3.016], [5.93, 12.376, 7.953], [13.66, 10.17, 12.683], [3.884, 11.761, 2.435], [3.402, 3.419, 8.329], [12.816, 6.663, 4.937], [0.1, 8.4, 2.203], [6.748, 7.48, 8.245], [5.187, 8.225, 0.58], [8.749, 11.211, 5.938], [3.172, 10.991, 6.089], [6.797, 2.449, 2.218], [0.539, 13.362, 4.946], [9.182, 13.699, 9.819], [9.935, 7.054, 11.332], [10.308, 7.615, 2.344], [5.496, 7.225, 6.305], [13.975, 2.74, 2.237], [10.202, 10.696, 0.935], [0.908, 0.846, 3.99], [12.135, 2.105, 8.944], [3.678, 1.544, 11.634], [0.673, 14.02, 1.029], [11.293, 9.134, 7.839], [9.352, 2.577, 11.648], [11.884, 11.297, 4.361], [5.848, 11.64, 3.837], [6.523, 11.716, 0.352], [2.229, 14.263, 8.342], [3.36, 8.018, 3.361]]}}, "structure_relaxed_by_dft": {"cubic_cell_side_angstrom": 14.593, "positions_angstrom": {"Ge": [[10.515, 6.164, 4.29], [12.888, 13.255, 5.162], [4.168, 6.756, 13.808], [11.66, 2.595, 11.222], [10.682, 3.873, 1.53], [8.836, 1.385, 9.514], [10.277, 10.246, 13.206], [0.093, 0.658, 11.775], [11.093, 11.096, 6.514], [6.638, 13.744, 3.373], [7.171, 5.974, 5.228], [8.319, 6.572, 1.466], [0.807, 11.335, 11.572], [12.389, 1.027, 2.384], [2.499, 1.658, 9.614], [7.467, 12.287, 12.741], [0.013, 8.718, 9.008], [3.02, 2.191, 6.306], [2.69, 10.11, 3.767], [8.718, 12.474, 0.862], [6.813, 13.697, 9.534], [6.159, 2.502, 4.513]], "Se": [[1.857, 9.784, 10.117], [12.958, 13.492, 1.409], [6.458, 5.346, 9.467], [1.833, 6.566, 14.299], [2.023, 0.793, 13.188], [6.657, 0.361, 5.421], [6.576, 5.829, 2.926], [10.481, 1.567, 1.106], [0.686, 2.251, 5.853], [5.207, 4.606, 13.912], [12.396, 12.846, 7.469], [0.316, 10.27, 3.393], [7.69, 10.623, 7.876], [6.515, 1.433, 9.047], [0.438, 6.407, 9.518], [3.845, 14.591, 6.737], [7.338, 3.761, 6.126], [6.671, 6.515, 11.467], [12.674, 5.059, 6.83], [3.91, 3.257, 4.408], [1.722, 4.224, 13.903], [11.967, 11.787, 12.499], [12.884, 4.484, 0.944], [12.557, 4.626, 12.069], [9.079, 4.798, 0.073], [7.366, 8.1, 14.466], [10.083, 2.485, 7.85], [0.356, 2.431, 10.244], [5.69, 13.263, 11.595], [9.17, 6.905, 6.095], [1.21, 6.865, 3.711], [12.474, 9.646, 9.705], [5.474, 0.482, 1.783], [10.668, 7.897, 13.384], [0.077, 8.975, 6.648], [3.528, 3.661, 0.684], [1.276, 11.753, 0.542], [10.082, 3.885, 3.82], [12.604, 1.03, 12.816], [14.504, 13.236, 10.446], [11.825, 0.721, 4.688], [9.234, 13.723, 13.471], [0.31, 5.26, 7.451], [8.411, 10.364, 11.723], [4.562, 7.595, 11.628], [11.924, 6.219, 10.475], [2.542, 11.706, 13.187], [1.013, 11.112, 6.761], [8.956, 13.493, 2.96], [5.934, 12.143, 7.936], [13.635, 10.073, 12.539], [3.857, 11.632, 2.354], [3.441, 3.393, 8.316], [12.747, 6.575, 4.948], [14.576, 8.215, 2.262], [6.581, 7.429, 8.258], [5.185, 8.357, 0.706], [8.809, 11.316, 5.909], [3.211, 10.688, 6.043], [6.759, 2.408, 2.198], [0.679, 13.351, 4.812], [9.179, 13.609, 9.68], [9.898, 7.013, 11.343], [10.197, 7.628, 2.465], [5.379, 7.151, 6.295], [13.96, 2.84, 2.289], [10.161, 10.619, 0.965], [0.971, 0.922, 3.917], [12.172, 2.078, 8.909], [3.702, 1.637, 11.643], [0.617, 14.062, 0.894], [11.161, 9.098, 7.816], [9.321, 2.546, 11.536], [11.863, 11.297, 4.252], [5.897, 11.496, 3.627], [6.545, 11.737, 0.261], [2.196, 14.201, 8.403], [3.303, 7.831, 3.209]]}}, "run_times": ["melt and quench on a learned NEP in LAMMPS, and an anneal on PET-MAD-S 1.6, 6 runs (100 atoms): 655 to 1,110 s each on 4 vCPUs (AMD EPYC, Intel Xeon).", "r²SCAN+rVV10 relaxation in VASP, 6 runs (100 atoms): 579 to 5,581 s each on 16 vCPUs (AMD EPYC, Intel Xeon).", "r²SCAN response to a field in VASP, 4 runs (100 atoms): 1,027 to 1,499 s each on 16 vCPUs (AMD EPYC, Intel Xeon).", "r²SCAN+rVV10 force constants in VASP, 4 runs (100 atoms): 448 to 564 s each on 16 vCPUs (Intel Xeon).", "r²SCAN+rVV10 elastic constants in VASP, 5 runs (100 atoms): 646 to 881 s each on 16 vCPUs (AMD EPYC, Intel Xeon).", "HSE06 levels in VASP, 4 runs (100 atoms): 151 to 216 s each on 16 vCPUs (AMD EPYC, Intel Xeon).", "r²SCAN optical spectrum in VASP, 4 runs (100 atoms): 406 to 620 s each on 16 vCPUs (AMD EPYC, Intel Xeon)."]}